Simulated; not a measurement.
{"formula": "ZrTiCSb", "space_group": "P-3m1", "property": "plasma frequency and Fermi velocity", "method": {"name": "r²SCAN", "program": "The DFT code and BoltzTraP2 26.3.1", "known_error": "In our tests on 28 metals, its plasma frequencies missed the measured ones by 13% in the median and were mostly too high, most of all in the magnets Fe and FeSn, at 1.7 and 2.6 times the measured."}, "notes": ["BoltzTraP2 interpolated the bands from 182 irreducible k-points. The sums over the Fermi surface are at 300 K, without spin–orbit coupling. The plasma frequency is Drude's, unscreened. All electrons are taken to have one mean free path λ, which isn't calculated. Correlations that make electrons heavier are left out."], "structure": {"cell": {"a": 3.349, "c": 13.555}, "sites": [["Zr", "2d", "1/3", "2/3", 0.0924], ["Ti", "2d", "1/3", "2/3", 0.4218], ["C", "1a", 0, 0, 0], ["C", "1b", 0, 0, 0.5], ["Sb", "2d", "1/3", "2/3", 0.7353]], "relaxed_in": "r²SCAN", "starting_structure": "a calculated one from the Open Quantum Materials Database"}, "values": {"plasma_frequency_eV": 4.43, "rms_fermi_velocity_1e5_m_per_s": 4.34, "resistivity_times_mean_free_path_1e-16_ohm_m2": 11.7, "lowest_plasma_frequency_eV": 3.57, "highest_plasma_frequency_eV": 4.8, "resistivity_times_mean_free_path_along_best_axis_1e-16_ohm_m2": 9.72, "resistivity_times_mean_free_path_along_worst_axis_1e-16_ohm_m2": 19.6}, "ground_state": {"method": "r²SCAN", "program": "dft", "energy_above_hull_meV_per_atom": 85, "magnetic_order": "none"}, "notes_on_the_results": {"notes": ["The plasma frequency is 4.80 eV in the ab plane and 3.57 along c, with a root mean square of 4.43. On their own k-mesh, these sums have 0.66 states per eV and atom at the Fermi level.", "The resistivity times λ is 9.72 × 10⁻¹⁶ Ω m² in the ab plane and 19.6 along c, with a harmonic mean of 11.7."]}, "run_times": {"this_property": ["r²SCAN single point with band energies (8 atoms, 432 k-points, bands at 88 k-points): 15 s on 4 vCPUs (AMD EPYC).", "r²SCAN single point with band energies, 2 runs (8 atoms, 432 k-points): 7 s (bands at 182 k-points) and 14 s (bands at 320 k-points) on 16 vCPUs (AMD EPYC).", "BoltzTraP2, band interpolation and Boltzmann transport, 2 runs (8 atoms, 8 bands): 4 s (182 irreducible k-points) and 5 s (88 irreducible k-points) on 4 vCPUs (AMD EPYC).", "Together these used 7.2 vCPU-minutes."]}}